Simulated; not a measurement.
{"formula": "Mn2(SO4)3", "space_group": "R-3", "property": "magnetic ground state among collinear orders", "method": {"name": "r²SCAN+U (U = 1.7 eV on Mn)", "program": "dft", "known_error": "On oxides and halides with a U in our tests, it told rightly whether a magnet has a net moment or is an antiferromagnet in 158 of 184, missed measured ordered moments by 0.3 μB on average, and gave an order to 10 of 11 that really have none. Its competing phases and elements may have used any of our builds. Put on one zero, their energies agreed within 0.13 meV per atom in nine of ten, but about one magnetic run in fifty ended in another state."}, "notes": ["The moments are spins alone, and a site's is that within a sphere whose radius is about 0.4 of its atom's shortest bond.", "A label such as Mn1 counts that element's sites, in the structure's order.", "In our tests on oxides of divalent Mn or Ni, the gap in r²SCAN with a U was mostly too narrow, by up to 1.8 eV."], "caution": "Some of these results are doubtful; see the notes after them.", "values": {"magnetic_order": "antiferromagnetic", "kind_of_order_is_decided_in_this_method": true, "net_moment_μB_per_formula_unit": 0.0, "site_moments_μB": {"Mn1": [4.24, -4.24], "Mn2": [2.78, -2.78]}, "list_of_orders": [{"order": "the ground state's order (spins opposed in all of the Mn1–Mn2 pairs at 4.56 Å, all of the Mn2–Mn2 pairs at 4.68 Å and all of the Mn1–Mn1 pairs at 4.78 Å)", "energy_meV_per_magnetic_atom": -4.1}, {"order": "parallel spins", "energy_meV_per_magnetic_atom": 0}, {"order": "spins opposed in all of the Mn1–Mn2 pairs at 4.56 Å, all of the Mn2–Mn2 pairs at 4.68 Å and none of the Mn1–Mn1 pairs at 4.78 Å", "energy_meV_per_magnetic_atom": 3.4}]}, "structure": {"cell": {"a": 8.08, "c": 23.14}, "sites": [["Mn", "6c", 0, 0, 0.1441], ["Mn", "6c", 0, 0, 0.3409], ["S", "18f", 0.0157, 0.303, 0.2535], ["O", "18f", 0.0481, 0.2323, 0.1995], ["O", "18f", 0.052, 0.8255, 0.0853], ["O", "18f", 0.0848, 0.8605, 0.7036], ["O", "18f", 0.0971, 0.8745, 0.3899]], "relaxed_in": "r²SCAN+U (U = 1.7 eV on Mn)", "starting_structure": "a calculated one from the Alexandria database"}, "ground_state": {"method": "r²SCAN+U", "program": "dft", "energy_above_hull_meV_per_atom": 14}, "notes_on_the_results": {"notes": ["By their coarse meshes of k-points, the list's energies can be several meV off.", "The crystal lies 14 meV per atom above another structure of this formula, one from the Materials Project in space group P2_1/c.", "Spins are opposed in all of the Mn1–Mn2 pairs at 4.55 Å and in all of the Mn2–Mn2 pairs at 4.68 Å. The spins form alternating (012) layers, 2.4 to 3.6 Å apart.", "This is the lowest state found from 18 collinear starts. The list's distances and energies, per Mn, are from rougher runs with fewer k-points, on the structure relaxed from parallel spins. With the two compared states relaxed and with the full k-points, this state lies 4.3 meV per Mn below parallel spins. The list leaves out further states, from +4.5 up."]}}